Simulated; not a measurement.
{"formula": "DyPtSb", "space_group": "F-43m", "property": "self-trapping of a carrier as a small polaron", "of": {"carrier": "hole"}, "method": {"name": "r²SCAN supercell at one k-point, searched from several distortions in PBEsol, with the carrier's self-interaction avoided by taking its energy from an orbital of the distorted, neutral cell and its forces from a run with a twentieth of it", "program": "VASP 6.6.1, with our DFT code for the permittivities", "known_error": "In 34 cases in oxides and halides, of which only three were free holes, it agreed with measurement on whether a carrier traps itself."}, "notes": ["The values leave out spin–orbit coupling.", "The remaining notes are on the crystal's structure and ground state.", "Dy is calculated as trivalent, with its 4f electrons held in the core, so their moment and levels are left out. Its PAW file is pslibrary's, regenerated with an added f projector that was set by agreement with VASP.", "The ground state's band edges weren't searched for again with spin–orbit coupling, so its gap with that may be too wide. The ground state's two gaps alone don't show whether spin–orbit coupling has inverted the bands.", "With spin–orbit coupling a gap in r²SCAN is usually too narrow, unless the bands are inverted, so it needn't be nearer the real one than the gap without.", "The ground state's values with spin–orbit coupling are our DFT code's without it, plus the changes that VASP finds in r²SCAN, since our DFT code can't add it with our PAW files that hold 4f electrons in the core."], "caution": "The crystal's structure or ground state is in some doubt; see the notes after the results.", "structure": {"cell": {"a": 6.568}, "sites": [["Dy", "4a", 0, 0, 0], ["Pt", "4c", 0.25, 0.25, 0.25], ["Sb", "4b", 0.5, 0.5, 0.5]], "relaxed_in": "r²SCAN", "starting_structure": "a calculated one from the Materials Project"}, "values": {"trapping_energy_eV": 0.0}, "ground_state": {"method": "r²SCAN", "program": "our DFT code", "energy_above_hull_meV_per_atom": 0, "magnetic_order_without_4f_moments": "none"}, "notes_on_the_results": {"notes": ["The supercell has 48 atoms, and its images lie 11.4 Å apart. In that cell, at one mean-value k-point, away from Γ, VASP relaxed three starting distortions with PBEsol, in which none bound the hole, and then the likeliest of them with r²SCAN. In r²SCAN, at that k-point, the undistorted cell's highest filled orbital is 46% on Dy, 35% on Pt and 19% on Sb, counting only what lies within spheres about the atoms.", "No self-trapped hole was found. From the likeliest starting structure it spread too far to count as localised in both functionals, even when the forces that it exerts on the atoms were artificially increased. So the trapping energy is given as 0. A large polaron, wider than the cell, isn't ruled out.", "A starting distortion around a single atom was calculated for Dy, Pt and Sb. Much of the valence-band top lies on Pt. The 4f shell of Dy is frozen, so the hole can't go into it here. If it does in the real crystal, it is trapped more deeply.", "The remaining notes are on the crystal's structure and ground state.", "Without spin–orbit coupling, a narrow gap in r²SCAN of a compound of Sb, Te, Hg or Tl can be too wide as well as too narrow."]}, "run_times": {"this_property": ["Our DFT code, r²SCAN single point (3 atoms, 5×5×5 k-mesh): 4 s on 4 vCPUs (AMD EPYC).", "Our DFT code, r²SCAN DFPT Γ-point phonons, permittivity and Born charges with their ground state (3 atoms, 8×8×8 k-mesh, 10×10×10 non-uniform k-mesh for the field's response in a reduced basis): 2.3 min on 4 vCPUs (AMD EPYC)."]}}